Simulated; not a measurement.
{"formula": "PtAu8Zn2", "space_group": "C2/m", "property": "electric field gradients and quadrupole couplings", "method": {"name": "r²SCAN", "program": "dft", "known_error": "These runs use's own PAW data, which differ from the ground state's."}, "notes": ["The gradients are for atoms at rest. Vzz is the tensor's principal value of largest size. A coupling is the size of eQVzz/h, for the isotope's tabulated quadrupole moment Q (Stone, IAEA, INDC(NDS)-0833, 2021). A site's number counts its element's sites in the structure's order.", "Spin–orbit coupling is left out, which can move the gradients at and beside Pt and Au. In our tests it moved some heavy elements' by next to nothing, and Bi's in Bi₂Se₃ by over half.", "We haven't compared a gradient at Pt with measurement, so the known error doesn't cover it."], "caution": "Some of these results are doubtful; see the notes after them.", "structure": {"cell": {"a": 14.447, "b": 4.072, "c": 6.522, "beta": 107.37}, "sites": [["Pt", "2a", 0, 0, 0], ["Au", "4i", 0.1, 0, 0.4607], ["Au", "4i", 0.1793, 0, 0.916], ["Au", "4i", 0.3531, 0, 0.7911], ["Au", "4i", 0.4563, 0, 0.2688], ["Zn", "4i", 0.2771, 0, 0.3479]], "relaxed_in": "r²SCAN", "starting_structure": "a calculated one from the Alexandria database"}, "values": {"sites": {"Pt": {"Vzz_1e21_V_per_m2": -3.38, "asymmetry": 0.5}, "Au1": {"Vzz_1e21_V_per_m2": 9.55, "asymmetry": 0.86, "Vzz_axis": "at 57° to its shortest bond (to Zn)", "isotope": "197Au", "quadrupole_coupling_size_MHz": 126, "highest_NQR_line_MHz": 70.6}, "Au2": {"Vzz_1e21_V_per_m2": -6.56, "asymmetry": 0.06, "Vzz_axis": "at 74° to its shortest bond (to Zn)", "isotope": "197Au", "quadrupole_coupling_size_MHz": 86.8, "highest_NQR_line_MHz": 43.4}, "Au3": {"Vzz_1e21_V_per_m2": 6.55, "asymmetry": 0.26, "Vzz_axis": "at 56° to its shortest bond (to Zn)", "isotope": "197Au", "quadrupole_coupling_size_MHz": 86.7, "highest_NQR_line_MHz": 43.8}, "Au4": {"Vzz_1e21_V_per_m2": 5.19, "asymmetry": 0.94, "Vzz_axis": "at 24° to its shortest bond (to Zn)", "isotope": "197Au", "quadrupole_coupling_size_MHz": 68.7, "highest_NQR_line_MHz": 39.0}, "Zn": {"Vzz_1e21_V_per_m2": 1.74, "asymmetry": 0.71, "isotope": "67Zn", "quadrupole_coupling_size_MHz": 5.14, "highest_NQR_line_MHz": 1.43}}}, "ground_state": {"method": "r²SCAN", "program": "dft", "energy_above_hull_meV_per_atom": 80, "magnetic_order": "none"}, "notes_on_the_results": {"notes": ["At Au1, a coarser mesh of k-points changes the gradient by 5%.", "At Au3, a coarser mesh of k-points changes the gradient by 5%.", "By Löwdin's projections in the DFT code, Au1's d orbitals hold 9.77 electrons, and dxy + dx²−y² − (dxz + dyz)/2 − dz² is −0.01, with z along the axis of Vzz; Au2's d orbitals hold 9.76 electrons, and dxy + dx²−y² − (dxz + dyz)/2 − dz² is +0.01, with z along the axis of Vzz; Au3's d orbitals hold 9.77 electrons, and dxy + dx²−y² − (dxz + dyz)/2 − dz² is −0.01, with z along the axis of Vzz. These counts move charge from anions to cations, so they compare only between sites with like neighbours, and to about 0.03 electron. A positive imbalance makes Vzz more positive, but uneven p orbitals, which aren't counted, often outweigh it.", "The gradient at Pt is what is left of large parts that cancel.", "The gradient at Au1, Au2, Au3 and Au4 is less sure than the known error says. Those of linear gold(I) were 11 to 38% too small, and those of square-planar gold(III) up to 1.9 mm/s off, most of all where the measured one is near zero.", "At Pt and Zn, a coarser mesh of k-points may change the gradient by up to a quarter, or by 0.04 × 10²¹ V/m² where it is small.", "Where the asymmetry is near 1, Vzz's sign and axis say little."]}, "run_times": {"this_property": ["r²SCAN single point with electric field gradients (11 atoms, 1,152 k-points): 47 s on 16 vCPUs (Intel Xeon).", "r²SCAN single point with electric field gradients on a coarser k-mesh as a check (11 atoms, 540 k-points): 82 s on 4 vCPUs (Intel Xeon).", "r²SCAN single point (11 atoms, 540 k-points): 48 s on 16 vCPUs (Intel Xeon).", "Together these used 31 vCPU-minutes."]}}